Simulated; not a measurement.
{"formula": "RbIO3", "space_group": "R3m", "property": "quasiparticle band gap", "method": {"name": "G₀W₀ from r²SCAN, without phonons or spin–orbit coupling, but for the values that name the coupling", "program": "dft", "known_error": "In our tests on 25 oxides such as SnO₂, CaO and LaAlO₃, G₀W₀ from r²SCAN missed 12 measured band gaps by 0.4 eV on average, either way, and lay 0.3 above 13 edges of absorption."}, "notes": ["For the gap with spin–orbit coupling, each band edge is moved as the coupling moves it in r²SCAN.", "Excitons absorb light below this gap: by some tens of meV in a covalent semiconductor, by up to several tenths of an eV in an oxide, and by 1 to 4 eV where molecular ions or separate groups, such as NO₂⁻ or VO₄³⁻, hold them.", "The DFT code gives the quasiparticle levels, and our own scripts extrapolate them in plane waves and k-points and interpolate them onto a denser mesh of k-points.", "Coordinates of k are in the reciprocal axes of the conventional cell."], "structure": {"cell": {"a": 6.404, "c": 7.915}, "sites": [["Rb", "3a", 0, 0, 0], ["I", "3a", 0, 0, 0.4878], ["O", "9b", 0.1445, 0.8555, 0.3796]], "relaxed_in": "r²SCAN", "starting_structure": "a calculated one from the Materials Project"}, "values": {"band_gap_eV": 5.12, "gap_type": "direct", "valence_top_at": "zone-boundary point k = (0, 0, 1.5)", "conduction_bottom_at": "zone-boundary point k = (0, 0, 1.5)", "least_direct_gap_eV": 5.12, "numerical_error_eV": 0.07, "quasiparticle_weight_at_valence_top": 0.79, "quasiparticle_weight_at_conduction_bottom": 0.82, "gap_between_the_same_states_in_r²SCAN_eV": 3.23, "gap_between_the_same_states_with_bare_exchange_eV": 10.3, "band_gap_with_spin_orbit_eV": 4.9, "valence_top_with_spin_orbit_at": "near k = (0.03, 0.94, 0.5)", "conduction_bottom_with_spin_orbit_at": "near k = (0.03, 0.94, 0.5)", "least_direct_gap_with_spin_orbit_eV": 4.9}, "measured": ["Measured: band gap 4.0 eV (powder).", "Measured: optical gap 4.0 eV (at an unstated temperature)."], "ground_state": {"method": "r²SCAN", "program": "dft", "energy_above_hull_meV_per_atom": 0, "band_gap_eV": 3.23, "band_gap_with_spin_orbit_eV": 3.01, "magnetic_order": "none"}, "notes_on_the_results": {"notes": ["On 64 k-points, with the screening and the empty bands cut off at 100 eV, G₀W₀'s gap is an unconverged 4.88 eV. Extrapolating the mesh, from 32 and 64 points, changes that by +0.01 eV. Extrapolating the basis, by runs with harder PAW files and cutoffs of up to 400 eV on a coarser mesh, and by a remainder that is fitted to higher cutoffs in small cells, changes it by +0.23 eV. The numerical error is about ±0.07 eV, mostly from the basis."]}, "run_times": {"this_property": ["G₀W₀@r²SCAN quasiparticle energies with their ground state, 6 runs (5 atoms): from 7 s (4 k-points, 235 bands, 100 eV screening cutoff) to 28 s (4 k-points, 1,724 bands, 400 eV screening cutoff) on 4 vCPUs (Intel Xeon), summing to 95 s.", "r²SCAN single point with band energies, 2 runs (5 atoms, 108 k-points): 5 s (bands at 9 k-points) and 7 s (bands at 2 k-points) on 4 vCPUs (Intel Xeon).", "r²SCAN+SOC single point with band energies (5 atoms, 108 k-points, with a search for the band edges over many further k-points): 4 s on 16 vCPUs (AMD EPYC).", "Together these used 8.2 vCPU-minutes."]}}